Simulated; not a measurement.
{"formula": "K2TlBiF6", "space_group": "R3", "property": "effective masses", "method": {"name": "r²SCAN without spin–orbit coupling or phonons, as the bare bands' conductivity masses, averaged over each edge's carriers at 300 K", "program": "The DFT code and BoltzTraP2 26.3.1", "known_error": "Without spin–orbit coupling, masses in compounds of Tl, Pb, Bi, Po or At can be far off, and in our tests on two lead chalcogenides were about four times the measured ones or more."}, "notes": ["A carrier's mass is the harmonic mean over directions.", "The distance to the next band is the least at one k-point, among the states within 0.1 eV of the edge.", "Spin–orbit coupling on its heavy atoms can change the masses markedly.", "Coordinates of k are in the reciprocal axes of the conventional cell.", "The remaining notes are on the crystal's structure and ground state.", "Without spin–orbit coupling, the gap in r²SCAN of a compound of Pb, Bi or Po can be far wider than the real one, as it is in PbTe and Bi₂Te₃.", "With spin–orbit coupling a gap in r²SCAN is usually too narrow, so it needn't be nearer the real one than the gap without."], "values": {"electron_mass_mₑ": 0.87, "electron_masses_by_direction_mₑ": {"in the ab plane": 0.88, "along c": 0.84}, "electron_density_of_states_mass_mₑ": 2.0, "effective_density_of_conduction_states_at_300_K_per_cm3": 6.8e+19, "conduction_bottom_at": "zone-boundary point k = (0, 0.5, 1)", "distance_to_the_next_conduction_band_eV": 0.47, "hole_mass_mₑ": 1.5, "hole_masses_by_direction_mₑ": {"in the ab plane": 1.4, "along c": 1.9}, "hole_density_of_states_mass_mₑ": 1.5, "effective_density_of_valence_states_at_300_K_per_cm3": 4.5e+19, "valence_top_at": "Γ", "distance_to_the_next_valence_band_eV": 1.45}, "structure": {"cell": {"a": 6.666, "c": 15.768}, "sites": [["K", "3a", 0, 0, 0], ["K", "3a", 0, 0, 0.4927], ["Tl", "3a", 0, 0, 0.2284], ["Bi", "3a", 0, 0, 0.7245], ["F", "9b", -0.0161, 0.3683, 0.4462], ["F", "9b", 0.0911, 0.6706, 0.2982]], "relaxed_in": "r²SCAN", "starting_structure": "a calculated one from the Alexandria database"}, "ground_state": {"method": "r²SCAN", "program": "dft", "energy_above_hull_meV_per_atom": 40, "magnetic_order": "none"}, "run_times": {"this_property": ["r²SCAN single point with band energies (10 atoms, 4×4×4 k-mesh, bands at 60 k-points): 11 s on 4 vCPUs (AMD EPYC).", "r²SCAN single point with band energies, 4 runs (10 atoms, 4×4×4 k-mesh): from 11 s (bands at 320 k-points) to 26 s (bands at 291 k-points) on 16 vCPUs, summing to 77 s.", "BoltzTraP2, band interpolation and Boltzmann transport (10 atoms, 3 bands, 575 irreducible k-points): 6 s on 4 vCPUs (Intel Xeon).", "Together these used 22 vCPU-minutes."]}}